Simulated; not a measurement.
{"formula": "Zr4InC2", "space_group": "R-3m", "property": "orbital make-up of the electronic states", "method": {"name": "r²SCAN, with Löwdin's projections of the states", "program": "our DFT code", "known_error": "In our tests on 61 crystals, our DFT code and VASP agreed within 0.05 eV on a centre and 1 point on a share nine times in ten, but another choice of orbitals often changes a share by 10 to 60% of itself, and typically moves a centre by 0.1 eV, or by 0.3 for an early metal's d and 0.7 for a metal's p."}, "notes": ["Our DFT code projects the states on free atoms' orbitals, made orthogonal by Löwdin's method, and our own script averages over energy, so counts and shares are approximate.", "A shell's centre is the mean energy of the middle 80% of its filled states, over all its element's atoms, and its marks are the means around their 10% and 90% points. Its count includes its share of the bonds, so a formally empty shell has one too.", "Energies are from the Fermi level, and states are counted down to −17 eV. A shell may have gaps between its marks, so its centre is a mean and needn't be a level. Weight in a distant band can pull a mark far out, and the centre too.", "Densities of states are of both spins, and are converged to about 5%, except beside narrow peaks and in dips. Those at the Fermi level are averaged over about 0.1 eV, so beside a steep edge they take in its tail.", "The rest of the states lies in shells that aren't named, such as most elements' outer s, or in no orbital, as between the atoms. Most metals' empty p shells aren't projected on, so their neighbours' counts and shares take in part of that weight.", "These states are calculated without spin–orbit coupling, which would split In 5p."], "structure": {"cell": {"a": 3.345, "c": 38.879}, "sites": [["Zr", "6c", 0, 0, 0.1298], ["Zr", "6c", 0, 0, 0.2682], ["In", "3a", 0, 0, 0], ["C", "6c", 0, 0, 0.4299]], "relaxed_in": "r²SCAN", "starting_structure": "a calculated one from the Alexandria database"}, "values": {"filled_shells": {"Zr 4d": {"electrons_per_atom": 2.9, "centre_eV": -2.26, "lower_mark_eV": null, "upper_mark_eV": -0.5}, "In 5s": {"electrons_per_atom": 1.2, "centre_eV": -5.31, "lower_mark_eV": -7.8, "upper_mark_eV": -2.3}, "In 5p": {"electrons_per_atom": 2.2, "centre_eV": -2.32, "lower_mark_eV": null, "upper_mark_eV": -0.6}, "C 2p": {"electrons_per_atom": 3.3, "centre_eV": -3.24, "lower_mark_eV": -4.4, "upper_mark_eV": -2.2}}, "states_at_the_fermi_level_per_eV_per_atom": 0.31, "mean_states_per_eV_per_atom_in_ranges_from_the_fermi_level": {"−1.5 to 0 eV": 0.67, "−0.3 to 0 eV": 0.31, "0 to 0.3 eV": 0.63, "0 to 1.5 eV": 0.47}, "shares_at_the_fermi_level_percent": {"Zr 4d": 75, "In 5p": 11, "C 2p": 6, "In 5s": 1, "the rest": 8}, "states_at_the_fermi_level_per_eV_per_atom_of_its_element": {"Zr 4d": 0.41, "In 5s": 0.026, "In 5p": 0.23, "C 2p": 0.064}}, "ground_state": {"method": "r²SCAN", "program": "our DFT code", "energy_above_hull_meV_per_atom": 37, "magnetic_order": "none"}, "notes_on_the_results": {"notes": ["Part of Zr 4d lies far down, among the s bands, which pull its lower mark down to −6.7 eV, so that isn't given as a value.", "Part of In 5p lies far down, among the s bands, which pull its lower mark down to −6.3 eV, so that isn't given as a value.", "Within 1.5 eV of the Fermi level the density of states, per eV and atom and averaged over about 0.1 eV, is highest (0.98) at −0.60 eV. It stays above half of that from −1.73 to −0.33 eV, which reaches beyond those 1.5 eV. Within 1.5 eV of the Fermi level it is lowest (0.29) at +0.70 eV."]}, "run_times": {"this_property": ["Our DFT code, r²SCAN single point with density of states (7 atoms, 12×12×12 k-mesh, 23×23×23 k-mesh for the density of states): 39 s on 16 vCPUs (AMD EPYC)."]}}